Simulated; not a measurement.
{"formula": "Ba10Ta10O21N9", "space_group": "Pmmm", "property": "plasma frequency and Fermi velocity", "method": {"name": "r²SCAN", "program": "The DFT code and BoltzTraP2 26.3.1", "known_error": "In our tests on 28 metals, its plasma frequencies missed the measured ones by 13% in the median and were mostly too high, most of all in the magnets Fe and FeSn, at 1.7 and 2.6 times the measured."}, "notes": ["BoltzTraP2 interpolated the bands from 1122 irreducible k-points. The sums over the Fermi surface are at 300 K, without spin–orbit coupling. The plasma frequency is Drude's, unscreened. All electrons are taken to have one mean free path λ, which isn't calculated. Correlations that make electrons heavier are left out."], "caution": "Some of these results are doubtful; see the notes after them.", "values": {"plasma_frequency_eV": 1.5, "rms_fermi_velocity_1e5_m_per_s": 4.07, "resistivity_times_mean_free_path_1e-16_ohm_m2": 95.1, "lowest_plasma_frequency_eV": 0.03, "highest_plasma_frequency_eV": 1.84, "resistivity_times_mean_free_path_along_best_axis_1e-16_ohm_m2": 63.3, "resistivity_times_mean_free_path_along_worst_axis_1e-16_ohm_m2": null}, "structure": {"cell": {"a": 4.094, "b": 4.099, "c": 41.133}, "sites": [["Ba", "1a", 0, 0, 0], ["Ba", "1c", 0, 0, 0.5], ["Ba", "2q", 0, 0, 0.0997], ["Ba", "2q", 0, 0, 0.1993], ["Ba", "2q", 0, 0, 0.298], ["Ba", "2q", 0, 0, 0.4], ["Ta", "2t", 0.5, 0.5, 0.0499], ["Ta", "2t", 0.5, 0.5, 0.1497], ["Ta", "2t", 0.5, 0.5, 0.2498], ["Ta", "2t", 0.5, 0.5, 0.3521], ["Ta", "2t", 0.5, 0.5, 0.4511], ["O", "1f", 0.5, 0.5, 0], ["O", "2r", 0, 0.5, 0.0499], ["O", "2r", 0, 0.5, 0.1497], ["O", "2r", 0, 0.5, 0.2495], ["O", "2r", 0, 0.5, 0.3484], ["O", "2r", 0, 0.5, 0.4497], ["O", "2s", 0.5, 0, 0.3489], ["O", "2s", 0.5, 0, 0.4497], ["O", "2t", 0.5, 0.5, 0.0998], ["O", "2t", 0.5, 0.5, 0.1995], ["O", "2t", 0.5, 0.5, 0.2991], ["N", "1h", 0.5, 0.5, 0.5], ["N", "2s", 0.5, 0, 0.0499], ["N", "2s", 0.5, 0, 0.1497], ["N", "2s", 0.5, 0, 0.2497], ["N", "2t", 0.5, 0.5, 0.3985]], "relaxed_in": "r²SCAN", "starting_structure": "a calculated one from the Materials Project"}, "ground_state": {"method": "r²SCAN", "program": "dft", "energy_above_hull_meV_per_atom": 52, "magnetic_order": "none"}, "notes_on_the_results": {"notes": ["The plasma frequency is 1.84 eV along b, 1.84 along a and 0.03 along c, with a root mean square of 1.50. On their own k-mesh, these sums have 0.072 states per eV and atom at the Fermi level.", "The resistivity times λ is 63.3 × 10⁻¹⁶ Ω m² along b, 63.4 along a and over 100000 along c, with a harmonic mean of 95.1. A product of over 999 isn't given as a value, since it is only rough, and the k-mesh's noise can make it far too low.", "A plasma frequency under 0.2 eV may be mostly the k-mesh's noise."]}, "run_times": {"this_property": ["r²SCAN single point with band energies, 10 runs (50 atoms, 80 k-points): from 63 s (bands at 39 k-points) to 5.3 min (bands at 320 k-points) on 16 vCPUs (Intel Xeon), summing to 37 min.", "BoltzTraP2, band interpolation and Boltzmann transport, 5 runs (50 atoms, 15 bands): from 2 s (39 irreducible k-points) to 8 s (1,122 irreducible k-points) on 4 vCPUs (AMD EPYC), summing to 22 s.", "Together these used 9.8 vCPU-hours."]}}